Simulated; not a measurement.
{"formula": "Ca2ZnGa3", "space_group": "Fmmm", "property": "Bader charges", "method": {"name": "r²SCAN, with Bader's analysis of the density", "program": "our DFT code", "known_error": "In our tests on over 100 crystals, our DFT code's and VASP's mean charges of an element differed by 0.01 e in the median, and by about 0.3 e at most, in perchlorates, where our DFT code's match a calculation with all the electrons."}, "notes": ["A Bader charge is not an oxidation state: in a salt it's usually smaller, and in an alloy it also counts how the atoms share the space.", "Our own script averages the atoms' charges, and gives any maximum of the density on a bond between two like atoms of a non-metal or metalloid to those atoms.", "Electrons between the atoms, as in an electride, count as an atom's unless the density has a maximum there."], "structure": {"cell": {"a": 7.666, "b": 8.814, "c": 15.242}, "sites": [["Ca", "8f", 0.25, 0.25, 0.25], ["Ca", "8g", 0.2458, 0, 0], ["Zn", "8i", 0, 0, 0.1672], ["Ga", "8i", 0, 0, 0.3329], ["Ga", "16m", 0, 0.2489, 0.4163]], "relaxed_in": "r²SCAN", "starting_structure": "a calculated one from the Alexandria database"}, "values": {"mean_charges_e": {"Ca": 1.37, "Zn": -0.48, "Ga": -0.75}, "mean_basin_volumes_Å3": {"Ca": 14.2, "Zn": 22.4, "Ga": 26.0}}, "ground_state": {"method": "r²SCAN", "program": "our DFT code", "energy_above_hull_meV_per_atom": 19, "magnetic_order": "none"}, "notes_on_the_results": {"notes": ["The remaining notes are on the crystal's structure and ground state.", "Another structure of this formula, one from the Materials Project in space group Cm, lies 19 meV per atom below the crystal."]}, "run_times": {"this_property": ["Our DFT code, r²SCAN single point with Bader charges (12 atoms, 400 k-points): 20 s on 16 vCPUs (Intel Xeon)."]}}